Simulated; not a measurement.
{"formula": "C2H6MnO6P2", "space_group": "P-1", "property": "magnetocrystalline anisotropy and orbital moments", "method": {"name": "r²SCAN with spin–orbit coupling, in the projected form, by second variation", "program": "dft", "known_error": "On insulators with first-row d³ or high-spin d⁵ ions in our tests, it missed the measured anisotropy by up to 0.35 meV per magnetic atom. On eight of those in the DFT code, second variation missed by up to 0.13 meV, which was half of that crystal's measured value, and gave the wrong sign for one with a tiny anisotropy. r²SCAN has no unique form for spins that can tilt. On 60 random magnets with small cells, in the DFT code but with older PAW data and coarser k-meshes, the spin–orbit part in its multicollinear form, which we trust less, differed from the projected form's by a median of 21%, and had the other sign for 6. In the projected form, second variation came within 10% of self-consistent runs for 56 of the 58 of those that had both."}, "notes": ["These values belong to the calculated collinear order, which may well not be the real one, and another order would have others.", "The anisotropy is for 0 K, and includes the dipolar energy.", "An element's sites are numbered as they come in the structure.", "The remaining notes are on the crystal's structure and ground state.", "Without a U, the gap in r²SCAN+rVV10 of a compound with moments on an open d shell can be several times too narrow.", "r²SCAN+rVV10 can choose the wrong magnetic order, or give one to a crystal that really has none."], "caution": "Some of these results are doubtful; see the notes after them.", "values": {"anisotropy_constant_MJ_per_m3": 0.037, "anisotropy_energy_meV_per_magnetic_atom": 0.037, "easy_axis": "[−0.82 1 0.06]", "hard_axis": "[−0.60 −0.23 1]", "direction_is_clear_of_the_known_error": false, "spin_magnetisation_T": 0.36}, "structure": {"cell": {"a": 5.456, "b": 7.652, "c": 8.038, "alpha": 83.28, "beta": 75.62, "gamma": 80.56}, "sites": [["Mn", "2i", 0.2024, 0.2969, 0.4927], ["H", "2i", 0.0278, 0.8511, 0.7262], ["H", "2i", 0.1822, 0.3319, 0.9415], ["H", "2i", 0.2572, 0.4998, 0.0473], ["H", "2i", 0.2164, 0.9824, 0.0215], ["H", "2i", 0.2905, 0.6396, 0.3231], ["H", "2i", 0.4647, 0.8053, -0.0035], ["C", "2i", 0.1426, 0.4737, 0.9612], ["C", "2i", 0.4061, 0.9367, 0.0457], ["P", "2i", 0.2437, 0.588, 0.7525], ["P", "2i", 0.3664, 0.9111, 0.2758], ["O", "2i", 0.0916, 0.537, 0.6347], ["O", "2i", 0.1756, 0.7924, 0.7757], ["O", "2i", 0.1836, 0.7603, 0.333], ["O", "2i", 0.2145, 0.0809, 0.3486], ["O", "2i", 0.3854, 0.1563, 0.6745], ["O", "2i", 0.4667, 0.4503, 0.3085]], "relaxed_in": "r²SCAN+rVV10", "starting_structure": "a measured one from the Crystallography Open Database"}, "ground_state": {"method": "r²SCAN+rVV10", "program": "dft", "energy_above_hull_meV_per_atom": 34, "magnetic_order": "ferromagnetic", "kind_of_order_is_decided_in_this_method": false}, "notes_on_the_results": {"notes": ["Spin–orbit coupling is added to the collinear state by second variation. In r²SCAN the spin moments within atomic spheres are Mn 4.18, O1 0.04 μB. Without spin–orbit coupling, and on a rough k-mesh, the gap is about 3.8 eV.", "The easiest direction comes out as [−0.82 1 0.06]. Spins along [1 0.31 0.21] cost 0.0371 meV per magnetic atom more, and along [−0.60 −0.23 1], the hardest, 0.0757. The barrier between the first two is K = 0.0372 MJ/m³. K is less than semilocal functionals usually miss by in an insulator, so which direction is easier isn't settled.", "In meV per magnetic atom, the energy along [1 0.31 0.21] less that along [−0.82 1 0.06] is made of +0.0077 from spin–orbit coupling in second variation and +0.0294 from the dipolar fields between the atoms (without a sample's shape). Half the change in each element's spin–orbit energy is Mn +0.0085, H +0.0000, C +0.0000, P −0.0003, O −0.0003. That splits what two elements cause together equally between them, and would add up to the first part if second order were exact.", "Orbital moments projected on orthogonalised (Löwdin) atomic orbitals are all under 0.002 μB.", "The anisotropy field 2|K|/M would be 0.256 T and the hardness 0.59, but no field, magnetic hardness or energy product is given as a value, since K's sign isn't settled.", "The dipolar part is summed over the spin density of the run without spin–orbit coupling. It leaves out each atom's field on itself, taking an atom to be all the points that lie nearest to it. With touching spheres as the atoms, it would be +0.0248 meV per magnetic atom, in place of +0.0294.", "In its projected form, r²SCAN sees the spin density only along the direction that is being tested, so a tilt of the spins away from that direction has no exchange field.", "The finest k-mesh has 320 points, with a smearing of 0.05 eV. The directions are compared by their free energies at that smearing. The PAW data and the cutoff, of 594 eV, are the defaults of the DFT code.", "The remaining notes are on the crystal's structure and ground state.", "The magnetic order is undecided, since the lowest states are too close to rank with confidence.", "The gap depends on the order: in r²SCAN+rVV10 and on the same k-points, another state, with opposed spins and no net moment, has a gap that is 0.14 eV wider."]}, "run_times": {"this_property": ["r²SCAN single point (34 atoms, 40 k-points, spin-polarised): 72 s on 4 vCPUs (Intel Xeon).", "NumPy and SciPy, dipolar sum over the spin density: 44 s on 4 vCPUs (Intel Xeon).", "r²SCAN single point with force-theorem magnetic anisotropy, continued from the converged state, 2 runs (34 atoms, 40 k-points, spin-polarised): 3.6 min and 12 min (320-point k-mesh for the non-self-consistent bands) on 4 vCPUs (Intel Xeon).", "Together these used 68 vCPU-minutes."]}}